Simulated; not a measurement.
{"formula": "NpB2C", "space_group": "R-3m", "property": "Mössbauer parameters", "of": {"nucleus": "237Np"}, "method": {"name": "r²SCAN", "program": "dft", "known_error": "In our tests its isomer shifts missed 6 measured ones by 6 mm/s on average, of a range of 92."}, "notes": ["The parameters are for atoms at rest. They are calculated with harder PAW data than usual. Velocities are for the γ ray of 59.54 keV. The coupling is eQVzz, for the ground level's tabulated quadrupole moment Q of +3886 mb (Stone, IAEA, INDC(NDS)-0833, 2021). A site's number counts its element's sites in the structure's order.", "The isomer shift is against NpAl₂, from the density at the nucleus by a straight line that is fitted to the measured shifts of 6 sites. So few sites, of which only one is in a metal, make the known error itself unsure. The one of Np(VI) was missed by 16 mm/s when it was left out of the fit. We haven't compared this nucleus's calculated couplings with measured ones.", "Spin–orbit coupling is left out, which can move the gradients at and beside Np. In our tests it moved some heavy elements' by next to nothing, and Bi's in Bi₂Se₃ by over half.", "The gradients are those of the magnetic state, whose order, uneven filling of the orbitals or slight distortion can give a site a gradient or an asymmetry that the structure's symmetry forbids.", "The remaining notes are on the crystal's structure and ground state.", "A partly filled 5f shell has several states in r²SCAN, and a calculation can end in one that is up to 0.1 eV per atom above the lowest, with another gap and another ranking of the magnetic orders. In our tests, r²SCAN's volumes for metals with moments on uranium, plutonium or americium ran from 6% too small to 15% too large.", "The ground state's moments on neptunium are the spins alone, without the orbital moments that spin–orbit coupling brings. The real moments on neptunium, and their order, may be quite different, and in many such metals they vanish.", "DFT can miss strong correlation in the 5f bands of neptunium, so the real states at the Fermi level may be quite different.", "r²SCAN can give a metal moments that are too large, or that the real one lacks, and can choose the wrong order."], "caution": "The crystal's structure or ground state is in some doubt; see the notes after the results.", "values": {"sites": {"Np1": {"isomer_shift_mm_per_s": 14, "quadrupole_coupling_mm_per_s": null}, "Np2": {"isomer_shift_mm_per_s": 3, "quadrupole_coupling_mm_per_s": null}}, "mean_isomer_shift_mm_per_s": 7}, "structure": {"cell": {"a": 6.566, "c": 10.968}, "sites": [["Np", "3a", 0, 0, 0], ["Np", "6c", 0, 0, 0.3133], ["B", "18g", 0.2739, 0, 0.5], ["C", "9d", 0.5, 0, 0.5]], "relaxed_in": "r²SCAN", "starting_structure": "a calculated one from the Materials Project"}, "ground_state": {"method": "r²SCAN", "program": "dft", "energy_above_hull_meV_per_atom": 0, "magnetic_order": "antiferromagnetic"}, "notes_on_the_results": {"notes": ["At Np1 the calculation gives a quadrupole coupling eQVzz of −38.01 mm/s, from Vzz = −19.4 along c and η = 0.05, with Vzz in 10²¹ V/m².", "At Np2 the calculation gives a quadrupole coupling eQVzz of −41.39 mm/s, from Vzz = −21.2 along c and η = 0.10, with Vzz in 10²¹ V/m².", "No quadrupole coupling is given as a value, since the f shell may be partly filled, and this calculation can't be relied on for which of its orbitals are filled.", "No hyperfine field is given, since at Np it usually comes mostly from the 5f electrons' orbital moment, which needs spin–orbit coupling.", "The remaining notes are on the crystal's structure and ground state.", "In its magnetic order, a distortion shifts atoms by up to 0.02 Å, which is averaged out in the structure that is given."]}, "run_times": {"this_property": ["r²SCAN single point with electric field gradients, 2 runs (24 atoms, spin-polarised, 800 eV cutoff): 4.3 min (320 k-points) and 11 min (672 k-points) on 16 vCPUs (AMD EPYC)."]}}